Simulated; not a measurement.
{"formula": "CaCuPuSe3", "space_group": "Cmcm", "property": "band gap", "method": {"name": "HSE06, without phonons or spin–orbit coupling", "program": "dft", "known_error": "We have no test on such magnets, and in our tests on four magnetic dioxides of actinides HSE06 missed the measured gap by 0.3 eV on average."}, "notes": ["The least direct gap is taken within one spin.", "Spin–orbit coupling, which is left out, splits a partly filled f shell, and may change this gap markedly.", "Coordinates of k are in the reciprocal axes of the conventional cell.", "The remaining notes are on the crystal's structure and ground state.", "A partly filled 5f shell has several states in r²SCAN, and a calculation can end in one that is up to 0.1 eV per atom above the lowest, with another gap and another ranking of the magnetic orders.", "r²SCAN puts the filled 5f levels of plutonium too high and the empty ones too low, so the real gap may be much wider than r²SCAN's.", "r²SCAN can choose the wrong magnetic order, or give one to a crystal that really has none."], "caution": "The crystal's structure or ground state is in some doubt; see the notes after the results.", "structure": {"cell": {"a": 4.032, "b": 13.212, "c": 10.901}, "sites": [["Ca", "4c", 0, 0.2436, 0.25], ["Cu", "4c", 0, 0.5252, 0.25], ["Pu", "4a", 0, 0, 0], ["Se", "4c", 0, 0.9129, 0.25], ["Se", "8f", 0, 0.3562, 0.5794]], "relaxed_in": "r²SCAN", "starting_structure": "a calculated one from the Alexandria database"}, "values": {"band_gap_eV": 1.45, "gap_type": "indirect", "valence_top_at": "Γ", "conduction_bottom_at": "zone-boundary point k = (0, 1, 0)", "least_direct_gap_eV": 1.79, "least_direct_gap_at": "zone-boundary point k = (0, 1, 0)", "band_gap_with_spin_orbit_eV": null}, "ground_state": {"method": "r²SCAN", "program": "dft", "energy_above_hull_meV_per_atom": null, "band_gap_eV": 0.44, "band_gap_with_spin_orbit_eV": 0.49, "magnetic_order": "ferromagnetic", "kind_of_order_is_decided_in_this_method": false}, "notes_on_the_results": {"notes": ["Both edges belong to the majority spin.", "HSE06 with spin–orbit coupling isn't set up here for magnets. The change that the coupling makes in r²SCAN would leave a gap of 1.50 eV, but what it does to this partly filled shell there needn't hold in HSE06.", "The remaining notes are on the crystal's structure and ground state.", "The ground state's moments on plutonium are the spins alone, without the orbital moments that spin–orbit coupling brings. The real moments on plutonium, and their order, may be quite different, or they may vanish.", "The magnetic order is undecided, since the lowest states are too close to rank with confidence.", "The magnetic order is in doubt, since the runs that ranked the orders may have filled the orbitals differently.", "A run with spin–orbit coupling can settle in several states, so it was started both afresh and from the saved density of a run without the coupling. The start from the density gives the values with the coupling, since it ended 24 meV per Pu atom below the fresh start, which had a gap of 0.37 eV. These starts can't rule out a still lower state. Each run that read the density was on the DFT code, and its time includes a repeat of the run that saved it."]}, "run_times": {"this_property": ["HSE06 single point with band energies, with its SCF unconverged, 2 runs (12 atoms, 24 k-points, bands at 4 k-points, spin-polarised): 47 s to 3.8 min each on 16 vCPUs.", "PBEsol+U single point, 2 runs (12 atoms, 12 k-points, spin-polarised): 13 to 29 s each on 4 vCPUs (AMD EPYC).", "PBEsol+U search for the lowest filling of the orbitals (12 atoms, 12 k-points, spin-polarised, light settings): 3.4 min on 4 vCPUs (AMD EPYC).", "HSE06 single point with band energies (12 atoms, 24 k-points, bands at 4 k-points, spin-polarised): 4.7 min on 16 vCPUs (AMD EPYC).", "Together these used 2.8 vCPU-hours."]}}